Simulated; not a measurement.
{"formula": "Y4MgNi", "space_group": "F-43m", "property": "magnetic moments under pressure", "method": {"name": "r²SCAN, from cells of slightly less and more volume with the shape and atoms relaxed, at 0 K", "program": "dft", "known_error": "In our tests of r²SCAN on three strongly magnetic metals, the net moment's fall with pressure was within 12% of the measured one in two of them, but three times too small in YFe₂, and in 29 crystals whose d ln m/d ln V was 1 or more, another meta-GGA found no magnetic order in half, and typically differed by a factor of two in the rest."}, "caution": "The crystal's structure or ground state is in some doubt; see the notes after the results.", "structure": {"cell": {"a": 13.709}, "sites": [["Y", "16e", 0.0954, 0.0954, 0.0954], ["Y", "24f", 0.3142, 0, 0], ["Y", "24g", 0.5627, 0.25, 0.25], ["Mg", "16e", 0.3287, 0.3287, 0.3287], ["Ni", "16e", 0.8916, 0.8916, 0.8916]], "relaxed_in": "r²SCAN", "starting_structure": "a calculated one from the Materials Project"}, "values": {"log_moment_slope_with_log_volume": 16.0, "hydrostatic_bulk_modulus_GPa": 47.6}, "ground_state": {"method": "r²SCAN", "program": "dft", "energy_above_hull_meV_per_atom": 0, "magnetic_order": "ferromagnetic", "kind_of_order_is_decided_in_this_method": false}, "notes_on_the_results": {"notes": ["With 2% less and more volume (steps of 0.02 in ln V), and the shape and atoms relaxed, in the same magnetic order, the pressure changes by +0.97 and −0.93 GPa, which is a bulk modulus of 47.6 GPa.", "The integral of the spin density's size, which is 0.16 μB per atom, changes by −38.78% when squeezed and by +25.42% when stretched, so d ln m/d ln V is 16.05. The net moment changes by −0.321 and +0.205 μB per formula unit.", "The remaining notes are on the crystal's structure and ground state.", "The magnetic order is undecided, since the lowest states are too close to rank with confidence. DFT often gives a metal weak moments that the real one lacks, so this one's may not be real."]}, "run_times": {"this_property": ["r²SCAN relaxation in a fixed cell, 3 runs (24 atoms, 5×5×5 k-mesh, spin-polarised): from 82 s (3 steps) to 3.3 min (4 steps) on 16 vCPUs, summing to 6.2 min."]}}